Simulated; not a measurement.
{"case": "Be in place of Ga at the interface of Pd(001) on GaAs(001)", "method": "The results below are calculated by density functional theory, and not measured. Each follows the name of its functional. The learned potential PET-MAD relaxed 66 starting structures. From its lowest and displacements of the best, r²SCAN in our DFT code (PAW, 500 eV, Gaussian smearing of 0.1 eV) relaxed 13 to 0.02 eV/Å on a shifted 3×3 k-mesh, and gave the listed sites' values on 5×5. The slab has a dipole correction. Its two ends are held, at the distance that PET-MAD's relaxation or else the clean cell gave, unless r²SCAN's stress across it was over 0.3 GPa and so reset that. HSE06, also in our DFT code, ran on the whole cell at r²SCAN's structures. Its value is its difference from r²SCAN on 2×2, added to r²SCAN's. Taking that on 2×2 with another shift instead moves the energies and shifts that are given by up to 0.05 eV. For 3 of HSE06's sites our DFT code warned that a state with a gap or unpaired electrons might lie lower, which wasn't pursued. Band edges are the bulk crystal's in the same functional, placed in the cell by the potential at its atoms. For the lower density, only each region's lowest site, and any undistorted rival of a distorted one, were relaxed again by r²SCAN in a wider cell, with spin where they had it and values on 3×3. The meshes leave a change of under about 0.03 eV between the densities unresolved. A site has spin only where a moment is given. Nothing has spin–orbit coupling.", "check_against_measurements": "Too few measurements were found to check this method on compounds: r²SCAN missed 5 measured shifts of the barrier, all but one by hydrogen at an unknown density, by 0.06 eV (root mean square), against 0.14 eV for guessing no change. At contacts on Si and Ge the same method failed its checks of both segregation energies and shifts. No measurement tested a segregation or partition energy at a contact on a compound, which site is lowest, the barriers themselves, or any value in HSE06 or at the lower density.", "numerical_checks": "In 24 cases at contacts, r²SCAN single points in VASP came within 0.08 eV of our DFT code's for one segregation energy each and any shift, and a finer k-mesh moved those by up to 0.04 eV. A longer search found no lower site for that energy but for a form of Se in Si that only a dense sheet can take. A slab thinner by a fifth moved four dopants' energies at one contact by up to 0.07 eV from the semiconductor's interior and 0.13 eV from the metal's.", "limits": "This is one ordered interface at 0 K, with one dopant atom in each cell. It has no steps, dislocations, vacancies, clusters or second phases, which can dominate a real sample, and nothing tests whether so much of the dopant would dissolve.", "interface": "Calculated figures here are r²SCAN's, unless another method is named. Pd (fcc, space group Fm-3m, with a = 3.91 Å before straining) is laid with its (001) face on GaAs(001), and its [1 0 0] direction along the semiconductor's [1 1 0]. The semiconductor has r²SCAN's own lattice, and the contact is strained to fit it, by +2.5% both along that direction and across it. This orientation was picked because it fits a small cell, and needn't be the one in which a real film grows. The GaAs ends in a plane of 4 Ga. The next plane has 8 Pd, and the one over it 8 Pd. The bonds from the semiconductor to the contact, up to 1.2 times the sum of the covalent radii, are 16 Ga–Pd of 2.49 to 2.51 Å and 2 As–Pd of 2.73 Å. The slab has 30 Å of the semiconductor under 15 Å of the contact. The contact's far face is held on the strained crystal's sites, and is bare. The clean slab is calculated without spin, though r²SCAN would give the contact moments of up to 0.5 μB an atom, which the real metal lacks. Hydrogen closes 6 of the 8 bonds of the semiconductor's far face, and lone pairs fill the rest. The learned potential PET-MAD searched over where each crystal ends and how the two lie, with single atoms of Pd added or removed, and r²SCAN relaxed 3 of its lowest structures. The lowest that stayed abrupt was taken, with chemical potentials in the middle of their range. Short anneals with that potential then found no lower arrangement of the same atoms. The search may have missed a lower structure, and kept only abrupt ones, so any mixing or further reaction of the two crystals is left out. The structure wasn't compared with a measured one.", "definitions": "The segregation energy is that of the cell with Be on the lowest site found at the interface, less that with it on the lowest found in one side's interior, both in place of Ga. It is negative where the dopant prefers the interface, which reaches from about 3.9 Å under the boundary to 3.6 Å over it. The boundary is the height at which GaAs, below, meets Pd. The energies in sites count from that lowest site at the interface. Every cell is neutral and has one dopant, so in an interior too the dopants form a sheet. Its carriers can pass to the other side, 1 to 2 nm away, so that reference isn't a bulk crystal's at a set Fermi level. The shift is the doped cell's barrier for electrons less the clean cell's, from the electrostatic potential at the deep atoms of each side, so that it includes any band bending in the first 1 to 2 nm. The barrier for holes changes by as much the other way. A barrier lies between the Fermi level and a band edge of bulk GaAs, and is negative where the Fermi level is in that band. It wasn't tried in place of As or Pd or as an interstitial, where it may lie lower.", "warnings": ["HSE06 had a coarse k-mesh here, on which other contacts' shifts were up to about 0.1 eV off.", "Some of these results are doubtful; see the notes after them."], "dopant_density_in_1e14_per_cm2": 1.56, "segregation_energy_eV": {"from the interior of GaAs": {"r2SCAN": -0.46, "HSE06": -0.62}}, "electron_barrier_shift_eV": {"r2SCAN": -0.02, "HSE06": 0.01}, "lowest_site_at_the_interface": {"relaxed_in": "r2SCAN", "place": "the first atomic layer of GaAs", "sort": "in place of Ga", "height_over_the_boundary_A": -0.6, "neighbours": "4 Pd at 2.30 to 2.37 Å and 2 As at 2.30 to 2.31 Å", "replaces_atom": 82}, "barriers_eV": {"r2SCAN": {"clean": {"for electrons": 0.55, "for holes": 0.41}, "doped": {"for electrons": 0.53, "for holes": 0.43}}, "HSE06": {"clean": {"for electrons": 0.79, "for holes": 0.56}, "doped": {"for electrons": 0.8, "for holes": 0.55}}}, "at_a_lower_density_in_r2SCAN": {"dopant_density_in_1e14_per_cm2": 0.78, "segregation_energy_eV": {"from the interior of GaAs": -0.26}, "electron_barrier_shift_eV": -0.03, "neighbours_at_the_interface": "4 Pd at 2.30 to 2.40 Å and 2 As at 2.30 to 2.31 Å"}, "sites": [{"relaxed_in": "r2SCAN", "place": "the interior of GaAs", "sort": "in place of Ga", "height_over_the_boundary_A": -14.9, "neighbours": "4 As at 2.29 to 2.30 Å", "replaces_atom": 39, "counts_as_the_interface": false, "energy_eV": {"r2SCAN": 0.46, "HSE06": 0.62}, "raises_the_upper_ends_levels_against_the_lowers_by_eV": {"r2SCAN": -0.48}}, {"relaxed_in": "r2SCAN", "place": "the seventh atomic layer of GaAs", "sort": "in place of Ga", "height_over_the_boundary_A": -9.3, "neighbours": "4 As at 2.29 to 2.30 Å", "replaces_atom": 43, "counts_as_the_interface": false, "energy_eV": {"r2SCAN": 0.33}, "raises_the_upper_ends_levels_against_the_lowers_by_eV": {"r2SCAN": -0.42}}, {"relaxed_in": "r2SCAN", "place": "the third atomic layer of GaAs", "sort": "in place of Ga", "height_over_the_boundary_A": -3.7, "neighbours": "4 As at 2.28 to 2.29 Å", "replaces_atom": 100, "counts_as_the_interface": true, "energy_eV": {"r2SCAN": 0.0, "HSE06": 0.06}, "electron_barrier_shift_eV": {"r2SCAN": 0.32, "HSE06": 0.4}}, {"relaxed_in": "r2SCAN", "place": "the first atomic layer of GaAs", "sort": "in place of Ga", "height_over_the_boundary_A": -0.6, "neighbours": "4 Pd at 2.30 to 2.37 Å and 2 As at 2.30 to 2.31 Å", "replaces_atom": 82, "counts_as_the_interface": true, "energy_eV": {"r2SCAN": 0.0, "HSE06": 0.0}, "electron_barrier_shift_eV": {"r2SCAN": -0.02, "HSE06": 0.01}}], "change_in_an_electrons_potential_energy": {"about": "In r²SCAN, with the dopant on that lowest site: the median over the other atoms in slices of 4 Å, against the deep atoms of GaAs.", "height_over_the_boundary_A": [-30, -26, -22, -18, -14, -10, -6, -2, 2, 6, 9, 14], "eV": [0.0, 0.0, 0.0, 0.0, 0.0, 0.0, 0.0, -0.04, 0.02, 0.02, 0.02, 0.02]}, "structures": {"about": "Cartesian positions in Å, both relaxed in r²SCAN. The doped one has the lowest site at the interface, and began from PET-MAD's relaxed structure. Atoms count from 1.", "cell": [[8.0141, 0.0, 0.0], [0.0, 8.0141, 0.0], [0.0, 0.0, 60.3954]], "boundary_z": 38.11, "held_atoms": [1, 2, 8, 9, 15, 16, 22, 23, 29, 30, 31, 32, 33, 34, 123, 124, 129, 130, 135, 136, 141, 142, 147, 148, 153, 154, 159, 160, 165, 166], "clean": ["As 1.993 0.056 7.398", "Ga 4.170 4.029 9.005", "As 3.997 6.028 10.418", "Ga 6.000 1.987 11.835", "As 6.000 4.011 13.237", "Ga 8.012 0.005 14.670", "As 8.003 2.008 16.088", "As 1.992 3.876 7.787", "Ga 3.823 0.022 9.005", "As 3.997 2.021 10.418", "Ga 6.000 6.035 11.837", "As 6.000 0.005 13.268", "Ga 7.995 4.012 14.670", "As 8.003 6.015 16.088", "As 6.001 7.883 7.787", "Ga 7.829 4.029 9.005", "As 8.004 6.028 10.418", "Ga 1.993 2.028 11.837", "As 1.993 4.012 13.269", "Ga 3.988 0.005 14.670", "As 3.997 2.009 16.088", "As 6.000 4.062 7.398", "Ga 0.164 0.022 9.005", "As 8.004 2.021 10.418", "Ga 1.993 5.994 11.836", "As 1.993 0.004 13.238", "Ga 4.006 4.012 14.670", "As 3.997 6.016 16.088", "H 1.991 6.561 7.277", "H 1.995 4.652 6.500", "H 1.991 2.508 7.155", "H 6.002 6.514 7.157", "H 6.001 0.644 6.500", "H 6.000 2.554 7.277", "Ga 1.993 6.013 17.504", "As 1.993 0.005 18.920", "Ga 3.997 4.012 20.340", "As 3.995 6.015 21.758", "Ga 6.001 2.008 23.172", "As 6.001 4.011 24.589", "Ga 8.000 0.004 26.012", "As 7.997 2.008 27.430", "Ga 1.994 6.014 28.832", "As 1.994 0.004 30.244", "Ga 3.975 4.011 31.685", "Ga 1.993 2.011 17.505", "As 1.993 4.012 18.924", "Ga 3.995 0.005 20.340", "As 3.995 2.008 21.758", "Ga 6.001 6.015 23.173", "As 6.001 0.004 24.589", "Ga 7.999 4.011 26.012", "As 7.997 6.015 27.430", "Ga 1.994 2.008 28.832", "As 1.994 4.011 30.244", "Ga 3.975 0.004 31.685", "Ga 6.000 6.018 17.506", "As 6.000 0.005 18.926", "Ga 8.004 4.012 20.340", "As 8.006 6.015 21.758", "Ga 1.994 2.008 23.179", "As 1.994 4.011 24.599", "Ga 4.002 0.004 26.012", "As 4.005 2.008 27.430", "Ga 6.001 6.015 28.863", "As 6.001 0.004 30.288", "Ga 0.013 4.011 31.685", "Ga 6.000 2.006 17.506", "As 6.000 4.012 18.922", "Ga 8.006 0.005 20.340", "As 8.006 2.008 21.758", "Ga 1.994 6.015 23.179", "As 1.994 0.004 24.598", "Ga 4.002 4.011 26.012", "As 4.005 6.015 27.430", "Ga 6.001 2.008 28.863", "As 6.001 4.011 30.288", "Ga 0.013 0.004 31.685", "As 3.958 6.014 33.103", "Ga 6.001 2.007 34.446", "As 6.001 4.011 35.834", "Ga 7.901 0.003 37.393", "Pd 1.994 4.010 38.749", "Pd 0.041 4.011 40.828", "Pd 6.001 4.011 42.706", "Pd 7.985 2.007 38.900", "Pd 6.001 2.007 40.862", "Pd 3.982 2.007 42.709", "As 3.958 2.007 33.103", "Ga 6.001 6.014 34.446", "As 6.001 0.004 35.834", "Ga 7.901 4.011 37.393", "Pd 1.994 0.004 38.749", "Pd 0.041 0.004 40.828", "Pd 6.001 0.004 42.706", "Pd 7.985 6.014 38.901", "Pd 6.001 6.014 40.862", "Pd 3.982 6.014 42.709", "As 0.030 6.014 33.103", "Ga 1.994 2.007 34.602", "As 1.994 4.011 36.028", "Ga 4.101 0.003 37.393", "Pd 6.001 4.011 38.994", "Pd 3.948 4.011 40.828", "Pd 1.994 4.011 42.726", "Pd 4.018 2.007 38.900", "Pd 1.994 2.007 40.792", "Pd 0.006 2.007 42.709", "As 0.030 2.007 33.103", "Ga 1.994 6.014 34.602", "As 1.994 0.004 36.028", "Ga 4.101 4.011 37.393", "Pd 6.001 0.004 38.994", "Pd 3.948 0.004 40.828", "Pd 1.994 0.004 42.726", "Pd 4.018 6.014 38.901", "Pd 1.994 6.014 40.792", "Pd 0.006 6.014 42.709", "Pd 8.005 4.010 44.576", "Pd 6.001 4.010 46.434", "Pd 4.000 4.010 48.311", "Pd 1.995 4.010 50.174", "Pd 8.005 4.010 52.024", "Pd 6.000 4.010 53.895", "Pd 6.001 2.007 44.566", "Pd 4.003 2.007 46.442", "Pd 1.994 2.007 48.308", "Pd 8.005 2.006 50.171", "Pd 6.001 2.006 52.024", "Pd 3.997 2.006 53.895", "Pd 8.005 0.003 44.576", "Pd 6.001 0.003 46.434", "Pd 4.000 0.003 48.311", "Pd 1.995 0.003 50.174", "Pd 8.005 0.003 52.024", "Pd 6.000 0.003 53.895", "Pd 6.001 6.014 44.566", "Pd 4.003 6.014 46.442", "Pd 1.994 6.014 48.308", "Pd 8.005 6.014 50.171", "Pd 6.001 6.013 52.024", "Pd 3.997 6.013 53.895", "Pd 3.998 4.010 44.576", "Pd 1.994 4.010 46.443", "Pd 8.003 4.010 48.311", "Pd 6.002 4.010 50.176", "Pd 3.998 4.010 52.024", "Pd 1.993 4.010 53.895", "Pd 1.994 2.007 44.590", "Pd 8.000 2.007 46.442", "Pd 6.002 2.007 48.309", "Pd 3.998 2.006 50.171", "Pd 1.994 2.006 52.024", "Pd 8.004 2.006 53.895", "Pd 3.998 0.003 44.576", "Pd 1.994 0.003 46.443", "Pd 8.003 0.003 48.311", "Pd 6.002 0.003 50.176", "Pd 3.998 0.003 52.024", "Pd 1.993 0.003 53.895", "Pd 1.994 6.014 44.590", "Pd 8.000 6.014 46.442", "Pd 6.002 6.014 48.309", "Pd 3.998 6.014 50.171", "Pd 1.994 6.013 52.024", "Pd 8.004 6.013 53.895"], "doped": ["As 1.993 0.056 7.570", "Ga 4.170 4.029 9.176", "As 3.998 6.027 10.591", "Ga 6.001 1.987 12.010", "As 6.003 4.010 13.414", "Ga 8.015 0.004 14.848", "As 8.008 2.008 16.267", "As 1.992 3.876 7.958", "Ga 3.823 0.022 9.177", "As 3.998 2.021 10.591", "Ga 6.001 6.034 12.012", "As 6.002 0.004 13.445", "Ga 7.997 4.011 14.848", "As 8.007 6.014 16.267", "As 6.001 7.883 7.959", "Ga 7.829 4.029 9.177", "As 8.005 6.028 10.591", "Ga 1.995 2.027 12.012", "As 1.995 4.011 13.445", "Ga 3.990 0.004 14.848", "As 4.000 2.008 16.267", "As 6.000 4.062 7.569", "Ga 0.164 0.022 9.177", "As 8.005 2.021 10.591", "Ga 1.994 5.994 12.010", "As 1.995 0.003 13.414", "Ga 4.008 4.011 14.848", "As 4.001 6.014 16.267", "H 1.991 6.561 7.449", "H 1.995 4.652 6.672", "H 1.991 2.508 7.326", "H 6.002 6.514 7.328", "H 6.001 0.644 6.671", "H 6.000 2.554 7.449", "Ga 1.997 6.011 17.686", "As 1.998 0.002 19.102", "Ga 4.003 4.008 20.525", "As 4.003 6.013 21.944", "Ga 6.007 2.002 23.362", "As 6.009 4.007 24.778", "Ga 8.011 -0.001 26.207", "As 8.011 2.007 27.623", "Ga 2.004 6.003 29.039", "As 2.001 -0.001 30.447", "Ga 4.002 4.005 31.913", "Ga 1.997 2.009 17.686", "As 1.999 4.010 19.107", "Ga 4.001 0.001 20.524", "As 4.003 2.004 21.944", "Ga 6.008 6.012 23.362", "As 6.009 0.000 24.784", "Ga 8.011 4.006 26.199", "As 8.011 6.005 27.623", "Ga 2.003 2.008 29.039", "As 2.007 4.006 30.470", "Ga 4.003 -0.001 31.866", "Ga 6.004 6.015 17.686", "As 6.005 0.003 19.106", "Ga 8.008 4.008 20.524", "As 8.010 6.013 21.942", "Ga 1.999 2.003 23.362", "As 2.000 4.007 24.779", "Ga 4.004 -0.001 26.201", "As 4.003 2.006 27.616", "Ga 6.004 6.003 29.039", "As 6.003 -0.001 30.445", "Ga -0.005 4.006 31.877", "Ga 6.004 2.004 17.686", "As 6.005 4.009 19.103", "Ga 8.010 0.001 20.523", "As 8.010 2.004 21.942", "Ga 1.999 6.011 23.362", "As 1.999 0.000 24.783", "Ga 4.004 4.006 26.195", "As 4.004 6.006 27.616", "Ga 6.003 2.008 29.039", "As 5.997 4.005 30.469", "Ga -0.006 -0.001 31.856", "As 4.002 6.033 33.313", "Ga 6.016 1.953 34.725", "As 6.005 4.006 36.057", "Be 8.008 0.001 37.585", "Pd 1.996 4.010 38.904", "Pd -0.012 4.009 40.839", "Pd 6.001 4.009 42.717", "Pd 8.008 1.972 38.908", "Pd 6.010 1.989 40.821", "Pd 4.001 2.002 42.704", "As 4.002 1.977 33.314", "Ga 6.015 6.057 34.725", "As 6.166 -0.001 36.200", "Ga 8.016 4.005 37.471", "Pd 1.942 0.003 38.803", "Pd -0.008 0.003 40.838", "Pd 6.001 0.002 42.724", "Pd 8.008 6.045 38.908", "Pd 6.010 6.030 40.821", "Pd 4.001 6.017 42.703", "As -0.009 6.020 33.283", "Ga 1.985 1.950 34.721", "As 1.995 4.006 36.044", "Ga 3.999 0.002 37.407", "Pd 6.003 4.011 38.880", "Pd 4.004 4.009 40.842", "Pd 1.997 4.009 42.712", "Pd 3.999 1.988 38.931", "Pd 1.989 1.986 40.826", "Pd -0.009 2.006 42.709", "As -0.008 1.992 33.283", "Ga 1.985 6.061 34.719", "As 1.834 -0.002 36.198", "Ga 3.991 4.008 37.466", "Pd 6.058 0.002 38.803", "Pd 4.001 0.003 40.824", "Pd 1.998 0.003 42.725", "Pd 3.998 6.031 38.932", "Pd 1.989 6.034 40.826", "Pd -0.009 6.012 42.709", "Pd 8.007 4.009 44.575", "Pd 6.002 4.009 46.437", "Pd 3.998 4.009 48.311", "Pd 1.995 4.010 50.176", "Pd 8.005 4.010 52.024", "Pd 6.000 4.010 53.895", "Pd 6.002 2.007 44.582", "Pd 3.998 2.006 46.443", "Pd 1.995 2.007 48.308", "Pd 8.005 2.006 50.171", "Pd 6.001 2.006 52.024", "Pd 3.997 2.006 53.895", "Pd 8.006 0.002 44.578", "Pd 6.003 0.002 46.438", "Pd 3.998 0.002 48.309", "Pd 1.995 0.003 50.175", "Pd 8.005 0.003 52.024", "Pd 6.000 0.003 53.895", "Pd 6.002 6.011 44.582", "Pd 3.998 6.013 46.443", "Pd 1.995 6.012 48.308", "Pd 8.005 6.014 50.171", "Pd 6.001 6.013 52.024", "Pd 3.997 6.013 53.895", "Pd 3.998 4.010 44.573", "Pd 1.996 4.009 46.437", "Pd 8.006 4.009 48.312", "Pd 6.001 4.010 50.176", "Pd 3.998 4.010 52.024", "Pd 1.993 4.010 53.895", "Pd 1.996 2.008 44.580", "Pd 8.006 2.007 46.444", "Pd 6.002 2.007 48.308", "Pd 3.998 2.005 50.171", "Pd 1.994 2.006 52.024", "Pd 8.004 2.006 53.895", "Pd 3.999 0.002 44.580", "Pd 1.994 0.002 46.437", "Pd 8.006 0.002 48.310", "Pd 6.002 0.002 50.175", "Pd 3.998 0.003 52.024", "Pd 1.993 0.003 53.895", "Pd 1.996 6.011 44.580", "Pd 8.006 6.012 46.444", "Pd 6.002 6.012 48.308", "Pd 3.998 6.014 50.171", "Pd 1.994 6.013 52.024", "Pd 8.004 6.013 53.895"]}, "notes_on_the_results": {"warnings": ["In r²SCAN a site in the third atomic layer of GaAs is only 0.00 eV over the interface's lowest and gives a shift of +0.32 eV, so the shift hangs on which is taken.", "In r²SCAN a site about halfway to the interior of GaAs differs from the like site there by −0.13 eV, so that reference depends on its depth or its neighbours.", "In r²SCAN the segregation energy from GaAs changes by +0.20 eV at the lower density, so the main value isn't a lone dopant's.", "With spin, a site in the third atomic layer of GaAs kept a moment, but the metal turned magnetic too. It is given without spin, and so lies somewhat too high."]}, "run_times": ["r²SCAN relaxation in our DFT code, 14 runs (166 atoms): 476 to 1,608 s each on 16 vCPUs (AMD EPYC, Intel Xeon).", "search of the dopant's sites with the learned potential PET-MAD (166 atoms): 240 s on 16 vCPUs (AMD EPYC).", "r²SCAN single point in our DFT code, 9 runs (166 to 332 atoms): 336 to 1,788 s each on 32 vCPUs (AMD EPYC, Intel Xeon).", "HSE06 single point in our DFT code, 6 runs (166 atoms): 505 to 708 s each on 32 vCPUs (AMD EPYC).", "r²SCAN single point in our DFT code, 8 runs (166 atoms): 162 to 215 s each on 16 vCPUs (AMD EPYC).", "run in our DFT code that needed a larger machine, 5 runs (166 to 332 atoms): 347 to 1,320 s each on 32 vCPUs (AMD EPYC).", "run in our DFT code that needed a larger machine, 3 runs (166 to 332 atoms): 248 to 576 s each on 60 vCPUs (AMD EPYC, Intel Xeon).", "HSE06 single point in our DFT code, 2 runs (166 atoms): 424 to 688 s each on 60 vCPUs (AMD EPYC, Intel Xeon).", "r²SCAN relaxation in our DFT code, 2 runs (332 atoms): 1,012 to 1,331 s each on 32 vCPUs (AMD EPYC).", "r²SCAN single point in our DFT code, 2 runs (332 atoms): 554 to 1,373 s each on 60 vCPUs (AMD EPYC).", "r²SCAN relaxation in our DFT code (332 atoms): 929 s on 60 vCPUs (Intel Xeon).", "r²SCAN band edges of a bulk crystal in our DFT code, 2 runs (2 atoms): 5 to 7 s each on 16 vCPUs (AMD EPYC).", "HSE06 band edges of a bulk crystal in our DFT code (2 atoms): 8 s on 16 vCPUs (AMD EPYC)."]}